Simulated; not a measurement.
{"title": "SiI₂ leaving (*Si)(*SiH)SiI₂, on Si(110), with one H on each top Si atom (after 1 HI)", "sort": "desorption of a product", "process": "chemical etching, by neutral molecules or atoms in a vacuum, with no ions, light or solvent", "equation": "(*Si)(*SiH)SiI₂ → the surface without it + SiI₂(g)", "notation": "A star marks an atom that is bound to the rest of the solid, a dot a dangling bond, and (g) one molecule or atom in the gas.", "surface": "Si(110), with one H on each top Si atom. On the reacting Si atom, I took the place of H. The surface had already been through (*Si)(*SiH)₂SiI + HI(g) → (*Si)(*SiH)SiI₂ + *SiH₂. Each earlier step gave the lowest such product that a search found, whatever its barrier.", "series": [{"series": "A surface atom desorbs with its end groups (the atom's end groups: I₂; the atom's bonds to the solid: 2; the earlier steps: 1 × HI; what leaves with it: I₂)", "what_changes": "the surface and its site", "here": "Si(110), with one H on each top Si atom; site 1; (*Si)(*SiH)SiI₂"}, {"series": "A surface atom desorbs with its end groups (the surface: Si(110), with one H on each top Si atom; the site: 1; the atom's end groups: X₂; the atom's bonds to the solid: 2; the earlier steps: 1 × HX; what leaves with it: X₂)", "what_changes": "the halogen X", "here": "I"}], "method": {"slab": "The slab was cut from the bulk crystal, with 5 atomic layers and an H-capped back. The lowest layer and its H are held. For this record DFT relaxed all but the 24 held atoms of the slab's 86 (Si₆₀H₂₄I₂), in a periodic cell of 11.53 by 10.87 Å at 90° (1.25 nm²) that is 25 Å high. The cell's sides and the held atoms' places were set beforehand, with our DFT code, another plane-wave PAW code.", "dft": "Plane-wave PAW DFT in VASP 6.6.1, with a cutoff of 500 eV, a 2×2 mesh of k-points shifted from Γ by 0.5 and 0.5 of a step, Gaussian smearing of 0.01 eV and a dipole correction. Each gas is one molecule in a box, at the same cutoff. The PAW datasets are VASP's H_GW, I and Si, whose projectors are applied in real space on slabs. Structures were converged on r²SCAN+rVV10's own forces, to 0.03 eV/Å unless a doubt says otherwise, by our optimiser, in which a learned potential only chooses the next point. Each energy is then a single point from a fresh start, with its total moment held at a whole number. Where a closed shell on a slab had orbitals that polarise easily, or a narrow gap, a start with opposed moments was tried too, and a triplet if that won, if the gap was narrow or, in r²SCAN+rVV10, if one atom had filled and empty levels close together. A molecule with a small gap was tried at other total moments. Other methods began from r²SCAN+rVV10's moments, and on a slab kept an open shell's total. The lowest state is given, and that search can miss a lower one. The values in HSE06-D3(BJ), rev-vdW-DF2 and RPBE are such single points on r²SCAN+rVV10's structures, and not those methods' own minima or saddles. RPBE has no dispersion term, so can put a state that dispersion binds, as it does a large adsorbed molecule, far too high. Short launches in RPBE start each run, seed its spins, and print the charges of r²SCAN+rVV10's orbitals, which they then hold still. Their energies and forces, of which VASP can warn, aren't used. HSE06's exact exchange is on VASP's coarser grid (PRECFOCK = Fast), which by an estimate puts about 1% of such cases off by 0.02 to 0.05 eV, or over 10% of a small value.", "search": "Paths were searched with the potential PET-MAD (PET-MAD-S 1.6, learned from r²SCAN without spin), with D3(BJ) added. From 2 choices of reacting atoms it relaxed 95 poses with the bonds half made, tried to climb from 5 of them to saddles, and drove the bonds from 10 other starts, and found 11 paths, repeats included. The choices were of these sorts: directly; with its two neighbours drawn together. 4 of the lowest paths were then tried in DFT. The record gives the lowest, preferring those without side reactions. Each saddle has a negative curvature in DFT, and was followed down on both sides. A lower path, or another reaction altogether, may exist. Beside those counts, a second search from 24 new starts, with another learned potential, offered DFT two further paths. The path that is given came from it. The lowest product was also sought by a second search, from new starts.", "clusters": "A value “on a cluster” is the slab's in HSE06-D3(BJ), plus the named method's less HSE06-D3(BJ)'s on H16I2Si11, which is cut from each structure around the reacting atoms, with H on its 14 cut bonds. A gas is its own cluster. Those runs are PySCF's, all-electron and scalar-relativistic (X2C), with density fitting and no counterpoise correction. The functionals are in x2c-TZVPPall with added diffuse functions, and the VV10 and rVV10 terms are evaluated on densities that were converged without them. Whatever the cluster leaves out, such as most of a molecule's binding by dispersion, stays the hybrid's. As a test of the cut, the change from r²SCAN+rVV10 to HSE06-D3(BJ) in the reaction energy differs by 0.38 eV between cluster and slab, or 41% of that value. In six steps of deposition, ωB97M-V's values on a cluster lay a mean 0.07 eV (6%) from its values on the whole slab in our DFT code, mostly binding more, and 0.19 eV (25%) for one adsorption.", "zero_point_terms": "They are harmonic, from the vibrations of 12 atoms at and around the reacting bonds, with all the others held. DFT's are from central differences of 0.03 Å, which soften the turning of an X–H, so that a free H₂'s or HF's reads up to about 200i cm⁻¹. "}, "known_errors": ["Against seven measured activation energies of eliminations from silanes, halodisilanes and germanes in the gas, r²SCAN+rVV10 with zero-point terms was off by 0.18 eV on average (8%), and missed our mark on the changes between like reactions (0.28 eV off, or about 100% of their mean size). On those molecules ωB97M-V (7%) and CCSD(T) (5%) met our marks. Taking SiF₂, SiCl₂, GeCl₂ or GeBr₂ out of a whole dimer on a perfect (100) terrace needed about twice the energy that their measured desorption temperatures imply (2.1 eV or 93% more, for an assumed prefactor of 10¹⁴ per second), which missed our mark, so a real face probably loses them by another route. These checks, and any counts of repeated searches, are from calculations in our DFT code, another code. The quickest 26 of 28 steps that were searched afresh in both codes had the same sort of outcome, though in one a search found only a part of the path. Their r²SCAN+rVV10 barriers and other energies differed by a mean 0.018 eV (under 2%), and by at most 0.05 eV but for two reaction energies (0.13 and 0.28 eV), whose searches probably found different products. The other 2 weren't compared.", "In a random 44 steps with a whole barrier, a harder search from another seed moved that by a mean 0.04 eV (3%), and lowered no highest saddle by over 0.05 eV, but in two it found only a barrier 0.3 or 0.5 eV (5 or 48%) higher. Of eight with a partial or stray path, it lowered one by 1.05 eV (75% of those barriers' mean). Of 11 with no barrier, it gave a saddle in one. ", "Energies are electronic ones, extrapolated to no smearing, with no zero-point, thermal or entropy terms and no spin–orbit coupling. They hold for this slab and coverage, and the slab's size wasn't varied for this case.", "A surface that earlier steps prepared may not be in its lowest form. ", "An earlier step can leave the site far uphill, by up to 4 eV on diamond and SiC and about 1 eV on H-ended (110) faces of Si and Ge. The next step can relieve that strain, which may then be half or more of its reaction energy."], "reacting_bonds": {"mechanism_searched": "The reacting Si atom and its I₂ are drawn away from every atom that holds them.", "site_and_mechanism": "with its two neighbours drawn together", "bonds_to_break": ["Si49–Si46", "Si49–Si56"], "pairs_that_the_search_drew_together": ["Si46–Si56"]}, "outcome": "One saddle was found on the path.", "values": [{"quantity": "barrier", "definition": "The energy of the saddle less that of the surface before the step.", "eV": {"r²SCAN+rVV10": 1.23, "HSE06-D3(BJ)": 1.48, "rev-vdW-DF2": 1.12, "RPBE": 0.72, "ωB97M-V on a cluster": null}, "agreement": "The slab's 3 methods with dispersion span 0.36 eV, or 29% of r²SCAN+rVV10's value.", "zero_point_term_to_add_eV": {"r²SCAN+rVV10": -0.06}}, {"quantity": "reverse barrier", "definition": "The energy of the saddle less that of the path's end.", "eV": {"r²SCAN+rVV10": 0.88, "HSE06-D3(BJ)": 0.9, "rev-vdW-DF2": 0.94, "RPBE": 1.01, "ωB97M-V on a cluster": null}, "agreement": "The slab's 3 methods with dispersion span 0.06 eV, or 7% of r²SCAN+rVV10's value.", "zero_point_term_to_add_eV": {"r²SCAN+rVV10": -0.01}}, {"quantity": "reaction energy", "definition": "The energy of the products apart less that of the surface before the step. It's negative where the step releases energy. The surface after is the lowest of 2 relaxed forms.", "eV": {"r²SCAN+rVV10": 0.93, "HSE06-D3(BJ)": 1.46, "rev-vdW-DF2": 0.81, "RPBE": -0.49, "ωB97M-V on a cluster": 1.1}, "agreement": "The slab's 3 methods with dispersion agree on the sign, and span 0.65 eV, or 70% of r²SCAN+rVV10's value. RPBE, without dispersion, has the opposite sign to r²SCAN+rVV10.", "zero_point_term_to_add_eV": {"r²SCAN+rVV10": -0.04}}, {"quantity": "reaction energy before anything leaves", "definition": "The energy of the path's end less that of the surface before the step.", "eV": {"r²SCAN+rVV10": 0.35, "HSE06-D3(BJ)": 0.59, "rev-vdW-DF2": 0.19, "RPBE": -0.29, "ωB97M-V on a cluster": 0.42}, "agreement": "The slab's 3 methods with dispersion agree on the sign, and span 0.40 eV, or 114% of r²SCAN+rVV10's value. RPBE, without dispersion, has the opposite sign to r²SCAN+rVV10.", "zero_point_term_to_add_eV": {"r²SCAN+rVV10": -0.05}}, {"quantity": "desorption energy of what leaves", "definition": "The energy of the products apart less that of the path's end. It includes the surface's relaxation afterwards, and no barrier to it was searched for.", "eV": {"r²SCAN+rVV10": 0.58, "HSE06-D3(BJ)": 0.88, "rev-vdW-DF2": 0.62, "RPBE": -0.2, "ωB97M-V on a cluster": 0.68}, "agreement": "The slab's 3 methods with dispersion agree on the sign, and span 0.30 eV, or 52% of r²SCAN+rVV10's value. RPBE, without dispersion, has the opposite sign to r²SCAN+rVV10.", "zero_point_term_to_add_eV": {"r²SCAN+rVV10": 0.01}}], "rate_constants": {"about": "log₁₀ of rates in s⁻¹ over one saddle at one site, by harmonic transition-state theory. Each takes its method's energies, and r²SCAN+rVV10's quantum vibrations of the atoms that the zero-point terms cover, with those under 50 cm⁻¹ raised to that. The spread is that of the methods with dispersion. It isn't the whole error, since tunnelling, other paths, anharmonic motion and the other atoms' entropy are left out. None is given where a barrier is too low for the theory, or from a molecule that the method binds by under 3kT. They haven't been checked against measurements, and aren't rates of growth or etching.", "tables": [{"of": "From the surface before the step over the saddle.", "rates": [{"celsius": 25, "log10_per_second": {"r²SCAN+rVV10": -6.5, "HSE06-D3(BJ)": -10.7, "rev-vdW-DF2": -4.7, "RPBE": 2.2}, "spread_in_decades": 6.0}, {"celsius": 250, "log10_per_second": {"r²SCAN+rVV10": 2.3, "HSE06-D3(BJ)": -0.1, "rev-vdW-DF2": 3.3, "RPBE": 7.2}, "spread_in_decades": 3.4}, {"celsius": 600, "log10_per_second": {"r²SCAN+rVV10": 7.0, "HSE06-D3(BJ)": 5.5, "rev-vdW-DF2": 7.6, "RPBE": 9.9}, "spread_in_decades": 2.1}]}, {"of": "Backwards from the path's end over the saddle.", "rates": [{"celsius": 25, "log10_per_second": {"r²SCAN+rVV10": -2.1, "HSE06-D3(BJ)": -2.3, "rev-vdW-DF2": -3.0, "RPBE": null}, "spread_in_decades": 0.9}, {"celsius": 250, "log10_per_second": {"r²SCAN+rVV10": 4.4, "HSE06-D3(BJ)": 4.3, "rev-vdW-DF2": 3.9, "RPBE": null}, "spread_in_decades": 0.5}, {"celsius": 600, "log10_per_second": {"r²SCAN+rVV10": 7.8, "HSE06-D3(BJ)": 7.7, "rev-vdW-DF2": 7.5, "RPBE": null}, "spread_in_decades": 0.3}]}]}, "notes": ["A separate search over sites and conformers found no product of this equation alone that lies more than 0.05 eV below this path's.", "In rev-vdW-DF2 the atoms' moments differ much from r²SCAN+rVV10's in the saddle.", "ωB97M-V on a cluster gave no energy for the saddle. A closed shell or a doublet on the cluster can't stand for the slab's spin."], "states": {"about": "All of these are r²SCAN+rVV10's, unless a key names another method. An atom's number is its place in the cell, and a bonded neighbour is any atom within about 1.3 times the sum of the covalent radii, which at a saddle can be a mere contact. Energies count from the surface before the step, with any arriving gas far away. An imaginary wavenumber is from DFT's curvature along a direction that the optimiser's model gave, so its size is roughly a lower limit. Stiff vibrations are the harmonic ones above 1300 cm⁻¹, of the atoms around the reacting bonds alone. An atom's moment is that within its Voronoi cell. A slab's gap and edges are those of the whole thin slab at its k-points, surface states and underside included, so they aren't the material's own. Those points omit Γ, so they can overstate even the slab's gap, and serve only to compare states. Where a molecule has no bound empty level, its LUMO is a state of its box. The dipole is the whole cell's, and is positive where its positive end is on top. Bader's charges are left out where their basins were doubtful, and on a slab with covalent bonds between like atoms, where their signs can mislead. Hirshfeld's are on another scale, and are usually several times smaller. ", "in_order": [{"state": "the surface before the step", "is": "a minimum", "energy_eV": 0.0, "lengths_Å": {"Si49–Si46": 2.55, "Si49–Si56": 2.37, "Si46–Si56": 3.83}, "stiff_vibrations_per_cm": [2165, 2223], "bonded_neighbours_Å": {"Si46": "Si37 2.35, Si39 2.37, Si28 2.46, Si49 2.55", "Si49": "Si56 2.37, Si46 2.55, I85 2.53, I84 2.60", "Si56": "H79 1.49, Si53 2.35, Si49 2.37, Si38 2.39"}, "hirshfeld_charges_e": {"Si46": 0.02, "Si49": 0.14, "Si56": 0.07}, "gap_eV": {"r²SCAN+rVV10": 1.76, "HSE06-D3(BJ)": 2.21}, "band_edges_from_the_vacuum_eV": {"r²SCAN+rVV10": {"highest_filled": -5.56, "lowest_empty": -3.8}, "HSE06-D3(BJ)": {"highest_filled": -5.83, "lowest_empty": -3.62}}, "dipole_e_Å": -0.21}, {"state": "the path's start", "is": "a minimum", "energy_eV": 0.0, "lengths_Å": {"Si49–Si46": 2.54, "Si49–Si56": 2.37, "Si46–Si56": 3.84}}, {"state": "the saddle", "is": "a saddle", "energy_eV": 1.23, "lengths_Å": {"Si49–Si46": 4.06, "Si49–Si56": 2.54, "Si46–Si56": 3.42}, "imaginary_wavenumber_per_cm": 240, "stiff_vibrations_per_cm": [2071, 2143], "bonded_neighbours_Å": {"Si46": "Si28 2.34, Si37 2.34, Si39 2.38", "Si49": "I85 2.48, I84 2.49, Si56 2.54", "Si56": "H79 1.51, Si53 2.34, Si38 2.42, Si49 2.54"}, "hirshfeld_charges_e": {"Si46": 0.02, "Si49": 0.18, "Si56": 0.04}, "moments_muB": {"cell": 0.0, "Si46": 0.44, "Si49": -0.27, "Si56": -0.17}, "gap_eV": {"r²SCAN+rVV10": 0.9, "HSE06-D3(BJ)": 1.24}, "dipole_e_Å": -0.21}, {"state": "the path's end", "is": "a minimum", "energy_eV": 0.35, "lengths_Å": {"Si49–Si46": 4.64, "Si49–Si56": 3.13, "Si46–Si56": 2.52}, "stiff_vibrations_per_cm": [1806, 2148], "bonded_neighbours_Å": {"Si46": "Si28 2.35, Si37 2.35, Si39 2.46, Si56 2.52", "Si49": "I85 2.51, I84 2.53", "Si56": "H79 1.54, Si53 2.36, Si38 2.42, Si46 2.52"}, "hirshfeld_charges_e": {"Si46": 0.02, "Si49": 0.17, "Si56": 0.1}, "gap_eV": {"r²SCAN+rVV10": 1.82, "HSE06-D3(BJ)": 2.25}, "dipole_e_Å": -0.34}, {"state": "the surface after the step", "is": "a minimum", "lengths_Å": {"Si46–Si56": 2.53}, "stiff_vibrations_per_cm": [2147, 2192], "bonded_neighbours_Å": {"Si46": "Si28 2.35, Si37 2.36, Si39 2.47, Si56 2.53", "Si56": "H79 1.49, Si53 2.35, Si38 2.40, Si46 2.53"}, "hirshfeld_charges_e": {"Si46": 0.02, "Si56": 0.09}, "gap_eV": {"r²SCAN+rVV10": 1.86, "HSE06-D3(BJ)": 2.29}, "band_edges_from_the_vacuum_eV": {"r²SCAN+rVV10": {"highest_filled": -5.33, "lowest_empty": -3.47}, "HSE06-D3(BJ)": {"highest_filled": -5.56, "lowest_empty": -3.27}}, "dipole_e_Å": 0.0}, {"state": "the leaving gas", "is": "a molecule of SiI₂", "bonded_neighbours_Å": {"Si49": "I85 2.48, I84 2.48"}, "hirshfeld_charges_e": {"Si49": 0.17}, "homo_lumo_gap_eV": {"r²SCAN+rVV10": 2.46, "HSE06-D3(BJ)": 3.12}}]}, "structures": {"about": "Positions in Å of the reacting groups and the atoms that hold them, with the vacuum along +z. The minima and saddles are r²SCAN+rVV10's. The slab is periodic in its plane, so two bonded atoms may be printed a cell apart.", "the path's start": "Si28 5.75 4.05 11.22; Si37 3.80 1.29 13.02; Si38 3.88 6.74 13.00; Si39 7.66 1.36 13.05; Si46 5.69 2.66 13.25; Si49 5.25 3.72 15.52; Si53 1.77 4.15 14.77; Si56 3.72 5.44 15.01; H79 3.57 6.37 16.16; I84 3.72 2.74 17.38; I85 7.07 3.75 17.26", "the saddle": "Si28 5.77 4.08 11.04; Si37 3.81 1.36 12.97; Si38 3.93 6.67 12.98; Si39 7.62 1.43 13.02; Si46 5.67 2.78 12.97; Si49 4.50 3.59 16.78; Si53 1.86 4.04 14.82; Si56 3.95 5.09 14.81; H79 4.02 6.09 15.94; I84 3.12 4.53 18.63; I85 6.74 3.29 17.79", "the path's end": "Si28 5.75 4.08 11.01; Si37 3.79 1.32 12.91; Si38 3.98 6.67 12.98; Si39 7.55 1.54 13.09; Si46 5.52 2.92 13.03; Si49 4.49 4.09 17.41; Si53 2.09 3.96 14.77; Si56 4.30 4.69 14.34; H79 4.95 4.98 15.71; I84 3.11 6.14 17.95; I85 6.71 4.62 18.47"}, "run_times": ["search for the lowest product with the learned potential PET-MAD and D3(BJ), 2 runs (86 atoms): 110 to 281 s each on 16 vCPUs (AMD EPYC).", "relaxations with the learned potential PET-MAD and D3(BJ) (86 atoms): 170 s on 8 vCPUs (AMD EPYC).", "search for the step's paths with the learned potential PET-MAD and D3(BJ) (86 atoms): 1,020 s on 16 vCPUs (AMD EPYC).", "starts for a second search with the learned potential PET-MAD and D3(BJ) (86 atoms): 235 s on 8 vCPUs (AMD EPYC).", "searches for saddles and their ends with a learned potential, and not DFT (86 atoms): 45 s on one shared H100.", "single points on a second search's paths with the learned potential PET-MAD and D3(BJ) (86 atoms): 42 s on 4 vCPUs (AMD EPYC).", "first guesses at the step's saddles with the learned potential PET-MAD and D3(BJ) (86 atoms): 120 s on 16 vCPUs (AMD EPYC).", "relaxations with a learned potential, and not DFT (83 atoms): 7 s on one shared H100.", "checks of the proposed structures with the learned potential PET-MAD and D3(BJ) (86 atoms): 33 s on 8 vCPUs (AMD EPYC).", "single points of a molecule or a capped cluster in HSE06-D3(BJ), ωB97M-V, r²SCAN+rVV10, in a triple-zeta basis, in PySCF, 3 runs (26 to 29 atoms): 356 to 658 s each on 16 vCPUs (AMD EPYC, Intel Xeon).", "single points of a molecule or a capped cluster in HSE06-D3(BJ), ωB97M-V, r²SCAN+rVV10, in a triple-zeta basis, in PySCF (3 atoms): 41 s on 8 vCPUs (AMD EPYC)."]}